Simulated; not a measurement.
{"formula": "Ca3Si8P14", "space_group": "P2_1/c", "property": "Bader charges", "method": {"name": "r²SCAN, with Bader's analysis of the density", "program": "our DFT code", "known_error": "In our tests on over 100 crystals, our DFT code's and VASP's mean charges of an element differed by 0.01 e in the median, and by about 0.3 e at most, in perchlorates, where our DFT code's match a calculation with all the electrons."}, "notes": ["Sites are numbered by element in the order of the structure's list, and are given only where an element's atoms differ by 0.05 e or more.", "A Bader charge is not an oxidation state: in a salt it's usually smaller, and in an alloy it also counts how the atoms share the space.", "Our own script averages the atoms' charges, and gives any maximum of the density on a bond between two like atoms of a non-metal or metalloid to those atoms.", "The remaining notes are on the crystal's structure and ground state.", "The gap in r²SCAN is typically 20 to 30% too narrow, by our tests."], "values": {"mean_charges_e": {"Ca": 1.5, "Si": 1.82, "P": -1.36}, "charges_of_unlike_sites_e": {"Si1": 1.74, "Si2": 1.42, "Si3": 2.02, "Si4": 2.1, "P1": -1.07, "P2": -1.71, "P3": -1.18, "P4": -1.69, "P5": -1.03, "P6": -1.19, "P7": -1.66}, "mean_basin_volumes_Å3": {"Ca": 14.9, "Si": 10.1, "P": 27.9}}, "structure": {"cell": {"a": 12.176, "b": 13.566, "c": 6.248, "beta": 90.85}, "sites": [["Ca", "2a", 0, 0, 0], ["Ca", "4e", 0.3322, 0.1542, 0.8254], ["Si", "4e", 0.0834, 0.1872, 0.4632], ["Si", "4e", 0.111, 0.6859, 0.0417], ["Si", "4e", 0.3476, 0.5467, 0.8833], ["Si", "4e", 0.3499, 0.6879, 0.3829], ["P", "4e", 0.141, 0.0537, 0.6422], ["P", "4e", 0.1458, 0.1786, 0.129], ["P", "4e", 0.1628, 0.5471, 0.8732], ["P", "4e", 0.167, 0.6736, 0.3871], ["P", "4e", 0.4088, 0.1031, 0.2876], ["P", "4e", 0.4174, 0.5535, 0.2241], ["P", "4e", 0.4244, 0.6795, 0.7165]], "relaxed_in": "r²SCAN", "starting_structure": "a calculated one from the Materials Project"}, "ground_state": {"method": "r²SCAN", "program": "our DFT code", "energy_above_hull_meV_per_atom": 0, "magnetic_order": "none"}, "run_times": {"this_property": ["Our DFT code, r²SCAN single point with Bader charges (50 atoms, 40 k-points): 36 s on 16 vCPUs (AMD EPYC)."]}}